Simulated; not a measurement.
{"formula": "Sr2MoO5", "space_group": "P1", "property": "spin–orbit splittings at the band edges", "method": {"name": "r²SCAN with spin–orbit coupling", "program": "dft", "known_error": "In our tests on 11 semiconductors with no atom heavier than tellurium, r²SCAN's split-off energies were typically 5% under the measured ones (in Carrier and Wei, arXiv:cond-mat/0403409), while its gaps are usually too narrow, and its spin splittings have had only one test against measurement (Sakano et al., arXiv:1205.3005)."}, "notes": ["The bands, and so the gap, were made self-consistent with spin–orbit coupling, with no atom moved.", "Coordinates of k are in the reciprocal axes of the conventional cell.", "The remaining notes are on the crystal's structure and ground state.", "The gap in r²SCAN is typically 20 to 30% too narrow, by our tests."], "structure": {"cell": {"a": 4.094, "b": 11.025, "c": 11.653, "alpha": 90.01, "beta": 90.03, "gamma": 90.13}, "sites": [["Sr", "1a", 0, 0, 0], ["Sr", "1a", 0.0018, 0.4998, 0.9296], ["Sr", "1a", 0.0087, 0.0083, 0.6485], ["Sr", "1a", 0.4815, 0.2941, 0.5], ["Sr", "1a", 0.4857, 0.2852, 0.1486], ["Sr", "1a", 0.4863, 0.7937, 0.43], ["Sr", "1a", 0.4991, 0.7855, 0.7813], ["Sr", "1a", 0.9906, 0.5084, 0.2809], ["Mo", "1a", 0.4266, 0.7272, 0.0953], ["Mo", "1a", 0.5748, 0.2271, 0.8344], ["Mo", "1a", 0.9138, 0.0664, 0.3347], ["Mo", "1a", 0.9155, 0.5668, 0.5953], ["O", "1a", 0.001, 0.8996, 0.8266], ["O", "1a", 0.0043, 0.2211, 0.8363], ["O", "1a", 0.4843, 0.0722, 0.3364], ["O", "1a", 0.486, 0.5731, 0.5936], ["O", "1a", 0.4944, 0.3943, 0.3265], ["O", "1a", 0.4941, 0.1672, 0.6947], ["O", "1a", 0.4956, 0.1366, 0.9606], ["O", "1a", 0.5008, 0.8846, 0.0755], ["O", "1a", 0.5019, 0.3845, 0.8539], ["O", "1a", 0.5049, 0.6365, 0.9692], ["O", "1a", 0.5056, 0.6674, 0.235], ["O", "1a", 0.507, 0.8942, 0.6032], ["O", "1a", 0.9861, 0.4092, 0.5759], ["O", "1a", 0.9912, 0.3993, 0.1029], ["O", "1a", 0.9888, 0.9092, 0.3545], ["O", "1a", 0.9917, 0.1572, 0.4608], ["O", "1a", 0.9939, 0.6569, 0.4688], ["O", "1a", 0.9969, 0.7211, 0.0933], ["O", "1a", 0.9951, 0.1265, 0.1951], ["O", "1a", 0.9984, 0.6268, 0.7348]], "relaxed_in": "r²SCAN", "starting_structure": "a calculated one from the Alexandria database"}, "values": {"r²SCAN_gap_without_the_coupling_eV": 2.17, "r²SCAN_gap_with_the_coupling_eV": 2.16, "valence_top_at": "zone-boundary point k = (0.5, 0, 0)", "conduction_bottom_at": "near k = (0, 0.17, −0.08)", "valence_spin_splitting_meV": 0, "valence_spin_splitting_coefficient_α_eV_Å": "under 0.05", "conduction_spin_splitting_meV": 7, "conduction_spin_splitting_coefficient_α_eV_Å": 0.07}, "ground_state": {"method": "r²SCAN", "program": "dft", "energy_above_hull_meV_per_atom": 69, "magnetic_order": "none"}, "notes_on_the_results": {"notes": ["Without the coupling, neither edge is a threefold level that lies clear of the other bands, so no split-off energy is given.", "Spins at the valence edge: the band's two branches lie within 1 meV of each other. Near the zone-boundary point k = (0.5, 0, 0) they have no splitting that is linear in k, or one with a coefficient under 0.05 eV Å. The fit gives about 0.005, which is too small to be resolved here.", "Spins at the conduction edge: the band's two branches lie 7.3 meV apart. The edge lies 0.105 Å⁻¹ from Γ, where time reversal makes them meet, and 2.8 meV lower than the band there. Near Γ they part by 2αk, with a linear coefficient α of 0.07 eV Å roughly along [3 −1 1], under 0.05 roughly along [3 1 0], and next to nothing at right angles to both. The spins mix Rashba's pattern with Dresselhaus's. Their component along any one axis makes up at most 89% of their squared length, with each direction of k weighted by its splitting squared. Rashba's pattern makes up 27% of the spins' squared length, with the same weights."]}, "run_times": {"this_property": ["r²SCAN+SOC single point with band energies (32 atoms, 16 k-points, with a search for the band edges over many further k-points): 3.4 min on 16 vCPUs (AMD EPYC)."]}}